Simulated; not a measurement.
{"material": "amorphous Si₅₀B₂₂Y₁₈Al₁₀ oxide", "nominal_atomic_percent": {"Al": 3.64, "B": 8.0, "O": 63.64, "Si": 18.18, "Y": 6.55}, "how_its_cells_were_made": "The learned potential PET-MAD-S 1.6 cooled 6 melts of about 99 atoms (starting temperature 4100 to 4400 K) at 110 to 120 K/ps, with its pressure corrected to DFT's, to 45% of their starting temperature, and then to 300 K in a few ps. VASP, in r²SCAN+rVV10 without spin, then relaxed each glass's atoms and volume at 0 K. Springs kept the hot anions from pairing. So fast a quench leaves more disorder than a real glass has, and the composition may really crystallise or unmix.", "caution": "Some of these results are doubtful; see the notes after them.", "cell": "Number 2 of 6. One cell's values scatter about the glass's.", "atoms_in_the_cell": {"Al": 3, "B": 8, "O": 63, "Si": 18, "Y": 7}, "structure": {"method": "A learned potential's quench, last relaxed in r²SCAN+rVV10 by our DFT code.", "cubic_cell_side_angstrom": 11.021, "positions_angstrom": {"Al": [[3.28, 7.43, 6.42], [3.92, 8.31, 10.35], [3.13, 10.98, 8.91]], "B": [[5.13, 2.48, 7.03], [5.81, 0.6, 5.37], [2.74, 6.87, 1.48], [6.35, 8.41, 0.36], [4.9, 1.31, 2.59], [5.21, 5.41, 5.53], [1.41, 6.82, 8.52], [10.54, 5.19, 4.25]], "O": [[8.91, 6.6, 6.51], [8.17, 0.25, 2.18], [6.83, 9.23, 7.93], [8.58, 10.97, 7.1], [10.63, 4.02, 0.99], [2.53, 6.85, 2.83], [4.32, 3.61, 7.02], [6.84, 9.34, 3.3], [9.24, 9.33, 9.1], [5.84, 2.35, 8.19], [1.64, 0.24, 8.07], [1.45, 1.01, 3.05], [10.05, 4.3, 9.42], [6.06, 3.19, 10.63], [3.94, 0.87, 3.46], [4.45, 8.32, 3.7], [5.62, 10.37, 5.88], [5.31, 2.56, 2.44], [3.4, 4.08, 9.83], [3.98, 6.0, 5.72], [8.0, 3.41, 1.65], [6.52, 0.77, 4.22], [5.25, 1.71, 5.93], [2.95, 2.87, 1.11], [1.34, 10.75, 0.65], [5.59, 0.29, 1.85], [5.48, 9.05, 10.56], [5.83, 7.81, 1.49], [7.74, 5.07, 10.72], [2.91, 7.95, 0.72], [8.08, 4.26, 5.53], [2.65, 3.15, 4.18], [9.16, 0.31, 4.57], [2.89, 5.59, 0.9], [2.07, 6.41, 7.36], [2.24, 8.07, 5.17], [7.57, 0.23, 9.53], [0.42, 5.44, 5.13], [6.72, 6.8, 3.81], [7.79, 4.89, 8.2], [9.14, 6.79, 9.47], [9.95, 2.0, 2.71], [9.66, 5.08, 3.37], [4.2, 6.55, 9.74], [5.33, 4.58, 4.49], [5.93, 4.95, 1.66], [1.59, 6.11, 9.69], [0.59, 7.87, 8.41], [1.16, 2.79, 10.1], [10.4, 8.41, 0.14], [4.77, 10.84, 8.33], [10.81, 1.05, 6.4], [3.45, 1.39, 9.94], [10.45, 9.46, 5.94], [2.31, 0.89, 5.57], [1.51, 2.81, 7.2], [2.81, 9.4, 9.57], [9.68, 2.12, 10.98], [6.16, 5.69, 6.56], [2.09, 9.49, 2.95], [10.63, 10.38, 2.59], [7.69, 8.31, 0.08], [4.36, 8.47, 7.24]], "Si": [[7.84, 5.42, 6.58], [5.97, 7.99, 3.11], [1.31, 1.27, 6.83], [6.79, 10.88, 2.9], [6.84, 4.1, 0.67], [10.73, 3.32, 10.51], [5.39, 9.69, 7.33], [8.04, 10.23, 8.42], [2.71, 2.69, 10.6], [9.54, 0.44, 3.03], [2.58, 1.51, 4.08], [9.77, 10.9, 6.0], [1.18, 10.65, 2.23], [8.74, 5.26, 9.48], [9.54, 2.87, 1.44], [2.83, 8.27, 3.66], [3.01, 5.6, 10.28], [9.08, 8.18, 10.31]], "Y": [[10.84, 7.51, 6.32], [7.35, 4.77, 3.57], [5.8, 1.04, 10.11], [3.96, 4.17, 2.55], [2.39, 4.3, 6.07], [5.53, 4.44, 8.71], [0.6, 9.66, 9.98]]}}, "density": {"method": "The volume that VASP's r²SCAN+rVV10 gave after the learned potential's quench.", "known_error": "It was 4% from the measured density (root mean square) in 45 oxide glasses and dense films.", "g_per_cm3": 2.86}, "thermal_conductivity": {"method": "Calculated by the harmonic theory of Allen and Feldman, in r²SCAN+rVV10 without spin, by our plane-wave PAW DFT code. That relaxed the cell's atoms again at its volume, to 0.003 eV/Å, and found its force constants by perturbation theory, at 500 eV and Γ. They were interpolated to 4×4×4 wavevectors, with the long-ranged forces of the Born charges. A mode's diffusivity sums its couplings to the others by the heat flux, and we gave that sum's delta function a Gaussian's standard deviation of 1.5 meV, which is four spacings of the lower half of the modes. The modes have Bose–Einstein statistics, and the structure is frozen at every temperature. Anharmonicity, the long free paths of sound waves, any electrons' heat and a film's interfaces are left out.", "known_error": "It usually reads low, and it failed its check on films. For about 55 bulk oxide glasses at room temperature, it gave a median 0.8 of the measured value, and 0.65 to 1.1 for eight in ten. About a quarter of those were measured as diffusivities, which we multiplied by our own heat capacities. For 19 oxide and nitride films the median was 0.8 too, but that range was 0.5 to 1.6, and it predicted the changes between one laboratory's films no better than assuming none. In–Zn and In–Ga–Zn oxides read 0.45 to 0.75, and no oxide of Hf or Zr could be checked. Other temperatures are nearly unchecked, and the cold values can be much lower still, as Si₃N₄'s was at 100 K.", "cautions": ["Some of these results are doubtful; see the notes after them."], "at_300_k_w_per_m_k": 0.717, "along_x_y_and_z_at_300_k_w_per_m_k": [0.808, 0.633, 0.71], "by_temperature_w_per_m_k": {"100 K": 0.387, "150 K": 0.518, "200 K": 0.606, "250 K": 0.67, "300 K": 0.717, "400 K": 0.782, "500 K": 0.823, "600 K": 0.85}, "notes_on_the_results": {"cautions": ["In this cell, some interpolated modes away from Γ are imaginary, and are left out."]}}, "dielectric_response": {"method": "Perturbation theory in r²SCAN+rVV10 by our DFT code, on a shifted 2×2×2 mesh, with the ions' part from the harmonic modes at Γ. One soft mode can dominate that part in a cell.", "known_error": "These weren't themselves checked against measurements. In 356 oxide cells both constants were a median 2% above those of a method in VASP, whose static constant erred by about 25% against measured oxides. That one was 1.6 to 1.8 times too high for five of nine films with much La or Zr, and only 0.4 to 0.6 of the four highest measured constants, those of Nb₂O₅, SrTa₂O₆, LaLuO₃ and a bismuth borate.", "electronic_dielectric_constant": 2.53, "static_dielectric_constant": 11.4, "mean_born_charges_e": {"Al": 2.69, "B": 2.14, "O": -1.72, "Si": 3.25, "Y": 3.55}}, "notes_on_the_results": {"caution": ["In this cell, as last relaxed in r²SCAN+rVV10 by our DFT code, boron has only two neighbours within 2 Å at 1 of 8 sites. The learned potential's fast quench often leaves such atoms, which a real glass needn't have. In r²SCAN+rVV10, cells with them typically have a harmonic mode at 1,800 to 2,100 cm⁻¹, which cells without them lack."]}, "run_times": ["r²SCAN+rVV10 relaxation, perturbation theory with a field and Allen–Feldman sums in our DFT code (99 atoms): 464 s on 16 vCPUs (AMD EPYC)."]}